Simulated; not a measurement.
{"formula": "LaZrSb", "space_group": "P4/nmm", "property": "optical response and colour of a metal", "method": {"name": "r²SCAN+rVV10", "program": "dft", "known_error": "In our tests on 21 metals, its reflectance near 633 nm missed the measured one by 4 percentage points in the median, but by 19 to 28 in copper, TiN and AuAl₂, and in an earlier test by 38 in VN."}, "notes": ["The spectrum is that of independent particles, without local fields or spin–orbit coupling. The free electrons' damping isn't calculated, but taken as 0.1 eV. The transitions between bands are smeared by 0.1 eV, and their lifetimes, which would smooth peaks and dips, are left out.", "A reflectance is a flat surface's at normal incidence, and the colour is that of its mirror reflection in daylight. They and ε are means over polarisations. The film is free-standing and has that mean ε, and the sunlight is AM1.5G. The sphere is far smaller than the wavelength, and a value for a range is a mean over photon energy.", "These are the figures of the magnetic order that is given, and can change much with that order. The plasma energy and colour can be far off if the moments are false. r²SCAN+rVV10 misplaces the f levels of La, so the transitions from or to them are unreliable.", "The lowest plasmon is taken as the first energy at which ε₁ rises through zero with an ε₂ under 2, or under 5 if that zero is sharp. The strongest peak of energy loss can lie far higher. Over 8 eV ε₁ often grazes zero, so the plasmon can be many eV wide, and another zero could have counted. Its energy hasn't been tested against measurement.", "The remaining notes are on the crystal's structure and ground state.", "r²SCAN+rVV10 can give a metal moments that are too large, or that the real one lacks, and can choose the wrong order."], "caution": "The crystal's structure or ground state is in some doubt; see the notes after the results.", "structure": {"origin_choice": 2, "cell": {"a": 4.394, "c": 8.727}, "sites": [["La", "2c", 0.25, 0.25, 0.3567], ["Zr", "2a", 0.75, 0.25, 0], ["Sb", "2c", 0.25, 0.25, 0.7601]], "relaxed_in": "r²SCAN+rVV10", "starting_structure": "a calculated one from the Alexandria database"}, "values": {"unscreened_plasma_energy_of_free_electrons_eV": 3.12, "least_unscreened_plasma_energy_over_polarisations_eV": 1.75, "polarisation_of_plasmon_and_onset": "across c", "lowest_plasmon_eV": 14.47, "interband_onset_eV": null, "reflectance_percent": {"450 nm": 42, "550 nm": 40, "633 nm": 43, "650 nm": 42}, "permittivity_at_633_nm": {"ε1": 4.5, "ε2": 13}, "interband_ε2": {"0.5 eV": 22, "0.75 eV": 25, "1 eV": 23, "1.25 eV": 22, "1.5 eV": 15, "2 eV": 13, "3 eV": 12, "5 eV": 7.9}, "colour_CIELAB": {"L*": 70, "a*": 2, "b*": -1, "C*": 3}, "sunlight_absorbed_by_an_opaque_piece_percent": 53, "daylight_through_a_10_nm_film_percent": 35, "width_of_hyperbolic_range_eV": 0.0, "absorption_of_a_small_sphere_in_water_um2_per_um3": {"400 to 700 nm": 15, "700 to 1350 nm": 7.3}, "mean_interband_ε2_from_800_to_2500_nm": 22}, "ground_state": {"method": "r²SCAN+rVV10", "program": "dft", "energy_above_hull_meV_per_atom": 34, "magnetic_order": "ferromagnetic", "kind_of_order_is_decided_in_this_method": false}, "notes_on_the_results": {"notes": ["The free electrons' plasma energy is 3.12 eV (3.6 across c and 1.8 along c). The plasmon is given for light polarised across c, where the crystal conducts best. That polarisation's ε₁ first rises through zero at 0.92 eV, but with an ε₂ of 23 that is too damped to count as a plasmon. The lowest zero that is sharp, or has little loss, is the plasmon at 14.47 eV.", "Up to 8 eV, the mean ε₂ of the transitions between bands has local peaks of 25 at 0.7 eV and 9.2 at 6.8 eV. For light polarised across c, the ε₂ of the transitions between bands is already over 1 at 0.3 eV, the lowest energy that is looked at, so no onset is given. A clear window, in which it stays under 1 just above the plasmon, is looked for only where the plasmon lies under 5 eV.", "At 633 nm, depending on the polarisation, it reflects 41% across c and 45% along c, a contrast of 3 points by the unrounded values.", "The absorption of a small sphere of it in water has no strong, clear peak between 0.5 and 5 eV, but rises to 63 μm² per μm³ by 5 eV. The sphere's plasmon needs ε₁ near −3.5 and a small ε₂.", "From 4.32 eV to 5.14 eV, ε₁ is negative for one polarisation and positive for another, and that is the widest of several such stretches. But to count as hyperbolic it has to be larger in size than ε₂ in both, and no such range is 0.05 eV wide. Within that stretch it comes nearest at 4.90 eV, where ε is −1.9 + 8.3i across c and 2.1 + 8.9i along c.", "The remaining notes are on the crystal's structure and ground state.", "The magnetic order is undecided, since the lowest states are too close to rank with confidence."]}, "run_times": {"this_property": ["r²SCAN+rVV10 single point with independent-particle optics (6 atoms, 512 k-points, 121 bands, k·p interpolation between the k-points, spin-polarised): 3.3 min on 4 vCPUs (AMD EPYC)."]}}